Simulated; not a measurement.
{"formula": "TmIn3", "space_group": "Pm-3m", "property": "relaxed structure and ground state", "method": {"name": "PBEsol", "program": "our DFT code", "in_general": "The crystal is relaxed with density functional theory in our DFT code, a plane-wave PAW code, using PBEsol, a GGA functional, with spin. DFT starts from a learned potential's guess (PET-MAD or PET-OMat) where that lies near the starting structure, and from the starting structure too where the guess goes far. A few collinear magnetic orders are tried wherever a moment survives, and the relaxation keeps the starting symmetry unless such an order lowers it. All this is at 0 K, for perfectly ordered crystals, without zero-point energy, spin–orbit coupling, a Hubbard U or long-range dispersion forces.", "caveats": ["Holding 4f in the core can leave false steps in formation energy against La and Lu, which keep it in the valence. We haven't measured them in PBEsol. A frozen 4f shell overstates the lanthanides' contraction. In our r²SCAN tests against measured cells, insulators' volumes were typically 2% too large with Pr or Nd and 1 to 2% too small with Dy to Tm, against 0.5% too large with Y, La or Lu.", "Our PAW files hold the 4f electrons of Tm in the core, as those of a trivalent ion, so its 4f moments and levels are left out unless a method treats that shell by name."]}, "notes": ["Tm is calculated as trivalent, with its 4f electrons held in the core, so their moment and levels are left out. Its PAW file is pslibrary's, regenerated by Quantum ESPRESSO 7.5's atomic code with an added f projector that was set by agreement with VASP.", "Holding 4f in the core can leave false steps in formation energy against La and Lu, which keep it in the valence. We haven't measured them in PBEsol. A frozen 4f shell overstates the lanthanides' contraction. In our r²SCAN tests against measured cells, insulators' volumes were typically 2% too large with Pr or Nd and 1 to 2% too small with Dy to Tm, against 0.5% too large with Y, La or Lu."], "values": {"volume_Å3_per_atom": 23.28, "density_g_per_cm3": 9.16, "formation_energy_eV_per_atom": -0.427, "band_gap_eV": 0.0, "magnetic_order_without_4f_moments": "none"}, "structure": {"cell": {"a": 4.532}, "sites": [["Tm", "1a", 0, 0, 0], ["In", "3c", 0, 0.5, 0.5]], "relaxed_in": "PBEsol", "starting_structure": "a measured one from the Crystallography Open Database", "before_relaxation": {"space_group": "Pm-3m", "cell": {"a": 4.549}, "sites": [["Tm", "1a", 0, 0, 0], ["In", "3c", 0, 0.5, 0.5]]}}, "measured": ["Measured at an unlisted temperature: a = 4.549 Å (Yatsenko et al., Journal of the Less-Common Metals 90, 95, 1983; COD 1539395). The relaxed volume is 1.1% smaller."], "notes_on_the_results": {"notes": ["Relaxed TmIn₃: space group Pm-3m, 4 atoms in the primitive cell, 23.28 Å³ per atom, 9.16 g/cm³", "Neighbours: Tm has 12 In at 3.20 Å [cuboctahedron]. In has 4 Tm at 3.20 Å and 8 In at 3.20 Å [cuboctahedron].", "Formation energy: −0.427 eV per atom, from hcp Tm (space group P6_3/mmc) and tetragonal In (space group I4/mmm).", "Magnetism: no moments. No lower state came from starting with parallel or opposed spins. Tm's 4f moment is left out, since its 4f electrons are held in the core.", "Band gap (PBEsol): none, so it is a metal. The density of states at the Fermi level, averaged over about 0.1 eV, is 0.49 per eV per atom."]}, "run_times": {"this_calculation": ["Our DFT code, PBEsol single point, 8 runs: from 2 s (4 atoms, 500 k-points, light settings) to 12 s (8 atoms, 250 k-points, spin-polarised, light settings) on 4 vCPUs (Intel Xeon), summing to 44 s.", "Our DFT code, PBEsol relaxation, 2 runs (4 atoms): 11 s (500 k-points, 7 steps) and 23 s (2,916 k-points, 4 steps) on 4 vCPUs (Intel Xeon).", "Our DFT code, PBEsol single point with band energies (4 atoms, 500 k-points, bands at 91 k-points): 4 s on 4 vCPUs (Intel Xeon).", "Together these used 5.5 vCPU-minutes."]}}